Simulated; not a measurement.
{"formula": "La3Y2TaN6", "space_group": "C2/m", "property": "plasma frequency and Fermi velocity", "method": {"name": "r²SCAN", "program": "The DFT code and BoltzTraP2 26.3.1", "known_error": "In our tests on 28 metals, its plasma frequencies missed the measured ones by 13% in the median and were mostly too high, most of all in the magnets Fe and FeSn, at 1.7 and 2.6 times the measured."}, "notes": ["BoltzTraP2 interpolated the bands from 336 irreducible k-points. The sums over the Fermi surface are at 300 K, without spin–orbit coupling. The plasma frequency is Drude's, unscreened. All electrons are taken to have one mean free path λ, which isn't calculated. Correlations that make electrons heavier are left out."], "values": {"plasma_frequency_eV": 4.05, "rms_fermi_velocity_1e5_m_per_s": 6.5, "resistivity_times_mean_free_path_1e-16_ohm_m2": 19.9, "lowest_plasma_frequency_eV": 3.94, "highest_plasma_frequency_eV": 4.17, "resistivity_times_mean_free_path_along_best_axis_1e-16_ohm_m2": 19.1, "resistivity_times_mean_free_path_along_worst_axis_1e-16_ohm_m2": 20.4}, "structure": {"cell": {"a": 6.005, "b": 10.398, "c": 6.184, "beta": 108.72}, "sites": [["La", "2a", 0, 0, 0], ["La", "4g", 0, 0.3326, 0], ["Y", "4h", 0, 0.1668, 0.5], ["Ta", "2d", 0, 0.5, 0.5], ["N", "4i", 0.2689, 0, 0.7171], ["N", "8j", 0.2213, 0.3491, 0.7102]], "relaxed_in": "r²SCAN", "starting_structure": "a calculated one from the Alexandria database"}, "ground_state": {"method": "r²SCAN", "program": "dft", "energy_above_hull_meV_per_atom": 48, "magnetic_order": "none"}, "notes_on_the_results": {"notes": ["The plasma frequency is 4.17 eV at 4° from a, 4.05 along b and 3.94 at 4° from the normal to the ab plane, with a root mean square of 4.05. On their own k-mesh, these sums have 0.23 states per eV and atom at the Fermi level.", "The resistivity times λ is 19.1 × 10⁻¹⁶ Ω m² at 18° from the normal to the bc plane, 20.3 along b and 20.4 at 18° from c, with a harmonic mean of 19.9."]}, "run_times": {"this_property": ["r²SCAN single point with band energies, 3 runs (12 atoms, 256 k-points): from 14 s (bands at 129 k-points) to 24 s (bands at 320 k-points) on 16 vCPUs (AMD EPYC), summing to 54 s.", "BoltzTraP2, band interpolation and Boltzmann transport, 2 runs (12 atoms, 3 bands): 5 s (129 irreducible k-points) and 6 s (336 irreducible k-points) on 4 vCPUs (AMD EPYC).", "Together these used 15 vCPU-minutes."]}}